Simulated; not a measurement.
{"formula": "RuRhPd", "space_group": "P4/nmm", "property": "Mössbauer parameters", "of": {"nucleus": "99Ru"}, "method": {"name": "r²SCAN", "program": "dft", "known_error": "In our tests its isomer shifts missed 11 measured ones by 0.06 mm/s on average, of a range of 1.9."}, "notes": ["The parameters are for atoms at rest. Velocities are for the γ ray of 89.4 keV. The coupling is eQVzz, for the excited level's tabulated quadrupole moment Q of +231 mb (Stone, IAEA, INDC(NDS)-0833, 2021).", "The isomer shift is against Ru metal, from the density at the nucleus by a straight line that is fitted to the measured shifts of 11 sites. Four of those are complex ions, which we calculated in salts of our own choice. We haven't compared this nucleus's calculated couplings with measured ones."], "values": {"sites": {"Ru": {"isomer_shift_mm_per_s": 0.01, "quadrupole_coupling_mm_per_s": -0.1, "Vzz_1e21_V_per_m2": -1.32, "asymmetry": 0, "Vzz_axis": "along c"}}}, "structure": {"origin_choice": 2, "cell": {"a": 2.692, "c": 11.626}, "sites": [["Ru", "2c", 0.25, 0.25, 0.081], ["Rh", "2c", 0.25, 0.25, 0.7607], ["Pd", "2c", 0.25, 0.25, 0.4111]], "relaxed_in": "r²SCAN", "starting_structure": "a calculated one from the Alexandria database"}, "ground_state": {"method": "r²SCAN", "program": "dft", "energy_above_hull_meV_per_atom": 43, "magnetic_order": "none"}, "notes_on_the_results": {"notes": ["By Löwdin's projections, Ru's d orbitals hold 7.14 electrons, and dxy + dx²−y² − (dxz + dyz)/2 − dz² is −0.01, with z along the axis of Vzz. These counts move charge from anions to cations, so they compare only between sites with like neighbours, and to about 0.03 electron. A positive imbalance makes Vzz more positive, but uneven p orbitals, which aren't counted, often outweigh it."]}, "run_times": {"this_property": ["r²SCAN single point with electric field gradients (6 atoms, 4,500 k-points): 17 s on 16 vCPUs (AMD EPYC).", "r²SCAN single point with electric field gradients (6 atoms, 2,312 k-points): 21 s on 4 vCPUs (AMD EPYC).", "r²SCAN single point (6 atoms, 972 k-points): 16 s on 4 vCPUs (AMD EPYC).", "Together these used 7.0 vCPU-minutes."]}}